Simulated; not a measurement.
{"formula": "Ba3Ca2Si2N6", "space_group": "C2/c", "property": "point defect", "of": {"defect": "Ca vacancy"}, "method": {"name": "r²SCAN supercell at one k-point, searched from several starting structures in PBEsol, corrected for its size, and set against HSE06's band edges", "program": "VASP 6.6.1, with our DFT code for the band edges and the permittivity, and pydefect 0.10.1 for the correction"}, "notes": ["Charges from +4 to −2 were calculated, in a supercell of 78 atoms whose images lie 10.1 Å apart. There, at one mean-value k-point, away from Γ, VASP relaxed 38 defect structures with PBEsol, and then, with r²SCAN, the best at each charge that the defect held. A relaxation stops, often at its first step in the second functional, once it is predicted to gain under 4 meV more in the first or 8 meV in the second, and that gain is counted. One that runs out of steps may have up to 50 meV left. The size correction (after Kumagai and Oba) uses a static permittivity of 16.4 to 19.9 by axis.", "At a charge of 0 or above, the vacancy's holes can bond the anions around it in many ways. So further starting structures brought those anions together, or moved one towards the empty site. The most promising new structures, if any, were also relaxed in r²SCAN, and count where it finds them clearly lower. A still lower one isn't ruled out.", "N₂ is taken as no richer than at 1000 K and 1 bar, and all else is at 0 K.", "The remaining notes are on the crystal's structure and ground state.", "The gap in r²SCAN is typically 20 to 30% too narrow, by our tests."], "caution": "Some of these results are doubtful; see the notes after them.", "values": {"host_band_gap_eV": 2.63, "stable_charges": null, "transition_levels": [{"charges": "0/-1", "above_valence_band_eV": null, "below_conduction_band_eV": null}, {"charges": "-1/-2", "above_valence_band_eV": 0.93, "below_conduction_band_eV": 1.7}], "formation_energy_with_fermi_level_at_valence_band_top_eV": {"+4": 2.67, "+2": 3.27, "0": null, "-1": 4.5, "-2": 5.44}, "formation_energy_with_fermi_level_in_mid_gap_eV": 2.8, "growth_for_these_energies": {"favours_the_defect": "most", "chemical_potentials_from_elements_at_0_K_eV": {"Ca": -1.26}, "in_equilibrium_with": ["N₂ gas at 1000 K and 1 bar", "solid Ba₁₂N₇ from our own calculations", "solid BaSiN₂ from the Materials Project"]}, "opposite_growth": {"chemical_potentials_from_elements_at_0_K_eV": {"Ca": -0.53}, "in_equilibrium_with": ["elemental Ba", "solid Ca₅Si₂N₆ from the Materials Project"], "adds_to_formation_energy_eV": 0.73}, "unpaired_electrons": {"-1": 1, "-2": 0}, "capture_of_a_carrier": {"charge_before": -1, "captures": "electron", "zero_phonon_line_eV": 1.7, "relaxation_energy_eV": 0.38, "mean_phonon_energy_meV": 62, "huang_rhys_factor": 6.2, "classical_barrier_to_nonradiative_capture_eV": 1.13, "emission_peak_if_radiative_eV": 1.32, "emission_width_at_300_K_eV": 0.4}}, "structure": {"cell": {"a": 10.06, "b": 6.833, "c": 13.288, "beta": 101.51}, "sites": [["Ba", "4e", 0, 0.0964, 0.25], ["Ba", "8f", 0.0599, 0.2373, 0.9923], ["Ca", "8f", 0.152, 0.4406, 0.7174], ["Si", "8f", 0.221, 0.3511, 0.4205], ["N", "8f", 0.0637, 0.4535, 0.3707], ["N", "8f", 0.1671, 0.1036, 0.6613], ["N", "8f", 0.2126, 0.0908, 0.4461]], "relaxed_in": "r²SCAN", "starting_structure": "a calculated one from the Materials Project"}, "ground_state": {"method": "r²SCAN", "program": "our DFT code", "energy_above_hull_meV_per_atom": 0, "magnetic_order": "none"}, "notes_on_the_results": {"notes": ["Aligned by the mean electrostatic potential, HSE06's valence-band top lies 0.53 eV below r²SCAN's, and its conduction-band bottom 0.14 eV above r²SCAN's, whose gap is 1.97 eV with the supercell's settings. Unless it is said below, a deep level stays put while those edges move, so its depth changes by that edge's shift.", "The level (0/−1) isn't given: a further hole may well be held like the one before it, but this method can't show how deeply. Whatever that state's energy, the charges +1 and −1 cross 0.33 eV above the valence-band top and 2.30 eV below the conduction-band bottom, so the acceptor level is at least that deep.", "At a charge of −2, its 5 nearest N (at first 2.36 to 2.79 Å away) move by 0.1 to 0.5 Å outwards. At a charge of −1, with one unpaired electron and 64% of the atoms' spin on two N, its 5 nearest N (at first 2.36 to 2.79 Å away) move by 0.1 to 0.5 Å outwards. At a charge of +2, one N atom nearby moves 1.9 Å, and then has 1 N at 1.27 Å. At a charge of +4, one N atom nearby moves 2.4 Å, into the empty site, and then has 2 N at 1.34 Å.", "At a charge of 0 it or the atoms near it can rearrange, but the best such structure that was found misses being stable by 0.72 eV where it comes nearest: one N atom nearby moves 1.0 Å towards the site, and then has 1 Si at 1.71 Å and 1 N at 1.81 Å.", "At a charge of −1 the defect can capture an electron from the conduction-band bottom, which frees 1.70 eV. The atoms then move, by 2.2 amu^½ Å in mass-weighted distance, and give 0.38 eV to phonons, so the emission peaks at 1.32 eV. Of that relaxation, 0.18 eV is the correction for the cell's size, mostly for the ions' polarisation beyond it. The motion and its forces are only those within the cell. By the forces that set off that motion, the phonons' mean energy is 62 meV, and so the Huang–Rhys factor is 6.2. That makes the band 0.36 eV wide at half its height in the cold, and 0.40 eV at 300 K. The two states' parabolas cross 1.1 eV up, which is the classical barrier to capture without light. Any error in HSE06's gap passes into these energies. Stiff modes rule the phonons' mean energy, so the Huang–Rhys factor is a lower bound. In our tests in GaN, this method's emission peaks were 0.15 to 0.9 eV too low.", "These further numbers aren't settled. By r²SCAN's own states, at +4, +3, +2, +1, 0, −1 and −2, (0/−1) lies 0.31 eV inside the valence band, and (+2/−1) lies 0.41 eV above the valence-band top.", "Whether a charge more positive than 0 is stable isn't known, since that turns on an energy that this method can't give.", "These numbers aren't settled, and are only for information. The charges that came out stable are +4, +2, −1 and −2. With the Fermi level at the valence-band top, the formation energy came out at 3.05 eV at a charge of +3, 3.84 eV at +1 and 4.43 eV or less at 0. A bound isn't a run's energy, but that of the next charge with a weakly bound carrier added. Counted from the valence-band top, the runs put the level (+4/+2) at 0.30 eV and the level (+2/−1) at 0.41 eV.", "Only the nearest neighbours are listed, so longer bonds may be left out. HSE06 often makes so wide a gap too narrow, by a few tenths of an eV or, in the widest, by over 2 eV, so levels may lie further from one edge or both than is given, and one just inside the true gap may be missed. The edges' error also passes into the formation energies of charged states, and of those with a shallow or localised carrier."], "on_the_method": {"known_error": "This sort of defect wasn't checked systematically, but donors' levels deeper than 0.1 eV were 0.4 eV from measured ones on average, and anion vacancies' 0.6 eV; formation energies were 0.5 eV off for Schottky and Frenkel pairs, nearly all in halides, and a like calculation of neutral oxygen vacancies was 0.8 eV off."}}, "run_times": {"this_property": ["Our DFT code, r²SCAN single point (26 atoms, 24 k-points): 15 s on 4 vCPUs (AMD EPYC).", "Our DFT code, HSE06 single point with band energies (26 atoms, 30 k-points, bands at 2 k-points): 3.7 min on 16 vCPUs (AMD EPYC).", "Our DFT code, r²SCAN single point with band energies (26 atoms, 42 k-points, bands at 4 k-points): 9 s on 16 vCPUs (AMD EPYC).", "Our DFT code, r²SCAN DFPT Γ-point phonons, permittivity and Born charges with their ground state (26 atoms, 36 k-points, further k-points of its own for the field's response): 2.3 min on 16 vCPUs (AMD EPYC).", "pydefect, finite-size charge corrections, 44 runs: 2 to 7 s each on 4 vCPUs, summing to 2.0 min.", "Its runs, timed or not, include those on the perfect crystal, and any on an element, but not those behind its hull of competing phases."]}}